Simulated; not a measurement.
{"formula": "SrPaMo2O8", "space_group": "I-4", "property": "magnetic ground state among collinear orders", "method": {"name": "r²SCAN+U (U = 2.7 eV on Mo)", "program": "dft", "known_error": "On oxides and halides with a U in our tests, it told rightly whether a magnet has a net moment or is an antiferromagnet in 158 of 184, missed measured ordered moments by 0.3 μB on average, and gave an order to 10 of 11 that really have none."}, "notes": ["The moments are spins alone, and a site's is that within a sphere whose radius is about 0.4 of its atom's shortest bond. That holds only a third to three quarters of a 4d or 5d ion's spin.", "A label such as Mo1 counts that element's sites, in the structure's order.", "The values with spin–orbit coupling rest on a further run, with no atom moved and the spins started along c. All the others leave it out.", "Few compounds of Pa have been made, so a missing competing phase is likelier than usual.", "The gap in r²SCAN+U may be too narrow, but a U on Mo or W can also open a gap in a crystal that is really a metal."], "caution": "Some of these results are doubtful; see the notes after them.", "structure": {"cell": {"a": 5.29, "c": 11.297}, "sites": [["Sr", "2a", 0, 0, 0], ["Pa", "2c", 0, 0.5, 0.25], ["Mo", "2b", 0, 0, 0.5], ["Mo", "2d", 0, 0.5, 0.75], ["O", "8g", 0.1639, 0.2455, 0.4123], ["O", "8g", 0.1972, 0.7592, 0.8274]], "relaxed_in": "r²SCAN+U (U = 2.7 eV on Mo)", "starting_structure": "a calculated one from the Alexandria database"}, "values": {"magnetic_order": "ferromagnetic", "kind_of_order_is_decided_in_this_method": true, "net_moment_μB_per_formula_unit": 3.0, "magnetisation_T": 0.22, "site_moments_μB": {"Pa": 0.19, "Mo1": 0.48, "Mo2": 0.98}, "with_spin_orbit": {"sizes_of_spin_moments_μB": {"Pa": 0.17, "Mo": {"from": 0.48, "to": 0.98}}, "net_spin_moment_μB_per_formula_unit": 2.98}, "without_it_on_the_same_k_points": {"sizes_of_spin_moments_μB": {"Pa": 0.19, "Mo": {"from": 0.48, "to": 0.98}}, "net_spin_moment_μB_per_formula_unit": 3.0}, "list_of_orders": [{"order": "parallel spins", "energy_meV_per_magnetic_atom": 0}, {"order": "spins opposed in 1/4 of the Mo1–Mo2 pairs at 3.87 Å, half of the Mo2–Mo2 pairs at 5.29 Å and half of the Mo1–Mo2 pairs at 6.55 Å", "energy_meV_per_magnetic_atom": 7.0}, {"order": "spins opposed in 1/4 of the Mo1–Mo2 pairs at 3.87 Å, half of the Mo2–Mo2 pairs at 5.29 Å and 3/4 of the Mo1–Mo2 pairs at 6.55 Å", "energy_meV_per_magnetic_atom": 8.1}, {"order": "spins opposed in all of the Mo1–Mo2 pairs at 3.87 Å, none of the Mo2–Mo2 pairs at 5.29 Å and all of the Mo1–Mo2 pairs at 6.55 Å", "energy_meV_per_magnetic_atom": 14.9}]}, "ground_state": {"method": "r²SCAN+U", "program": "dft", "energy_above_hull_meV_per_atom": 177}, "notes_on_the_results": {"notes": ["By their coarse meshes of k-points, the list's energies can be several meV off.", "This is the lowest state found from nine collinear starts. The list's distances and energies, per Mo, are from rougher runs with fewer k-points, on the structure relaxed from parallel spins. With the full k-points, and relaxed only where that promised a gain, the best other state of short period (spins opposed in 1/4 of the Mo1–Mo2 pairs at 3.87 Å, half of Mo2–Mo2 at 5.29 Å and 3/4 of Mo1–Mo2 at 6.55 Å) lies 8.1 meV per Mo higher. An order that turns over less often, as with two layers up and two down, or unevenly, as with one spin in four, lies closer to parallel spins, at +7.0 meV per Mo in the rougher runs, but isn't counted as the best other state. The list leaves out further states, from +8.5 up.", "The electrons with a U may settle in several states, and this is the lowest that a search found in this cell."]}}